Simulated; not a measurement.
{"formula": "InGaO3", "space_group": "R-3", "property": "band gap's change with temperature", "method": {"name": "the non-adiabatic theory of Allen, Heine and Cardona, with r²SCAN's electrons and harmonic phonons from displaced atoms in a supercell, and a learned potential's thermal expansion", "program": "VASP 6.6.1, with our DFT code for the Born charges, the electronic permittivity and the expansion's effect on the gap; UPET 0.3.1 for the learned potentials; phonopy 4.13.0 to test the phonons; and our own scripts for the force constants, the longest polar waves, Fröhlich's estimate and the expansion", "known_error": "In our tests on tetrahedral group IV, III–V and II–VI semiconductors, 12 slopes near 300 K were typically 12% off measurement, mostly too gentle, and 15 zero-point shifts 40% off (most against the values in Miglio et al., arXiv:2011.12765), mostly too large in size, but other crystals may err far more: in LiH the method missed nearly all of the gap's measured fall from 0 to 300 K."}, "notes": ["Each shift, and each change of the cell, is from the static crystal, whose atoms are at rest. A band edge's shift is positive upward in energy. The edges' wave vectors are the ground state's, and a real or warm crystal may order its valleys otherwise. Excitons, spin–orbit coupling and the phonons' anharmonicity are left out.", "The thermal expansion is by the quasi-harmonic approximation to first order, in the learned potential PET-OMAD, on a structure that the potential relaxed and DFT didn't. Its strains are put on the cell that is given, and DFT gives their effect on the gap.", "Such potentials' expansions are typically 10 to 20% off measurement, and sometimes far more, and they often err on which axis expands more.", "The phonons were calculated in one supercell, of 120 atoms and with one wave vector for its electrons, and interpolated to a mesh of 16×16×16, with a correction for longer polar waves.", "A broadening of the levels by 20 meV leaves the polar phonons' part of the slope unsure by about 20%, and usually too steep.", "Fröhlich's binding, αħω, is what the field of the polar phonons alone would give a carrier at its band edge, and is only for comparison. Its mass is the square of the mean of √m over directions and over the edge's bands, a polar phonon's energy from the edge.", "A band edge's k is in the reciprocal vectors of the cell that is given.", "The gap at 300 K is the ground state's gap plus the shift, so it has that gap's error.", "The remaining notes are on the crystal's structure and ground state.", "The gap of an oxide of Zn, Cd, In or tetravalent Sn in r²SCAN is often half the real one."], "values": {"slope_at_300_K_meV_per_K": -0.73, "zero_point_shift_meV": -442, "shift_at_300_K_meV": -556, "change_from_0_to_300_K_meV": -114, "band_gap_at_300_K_in_r²SCAN_eV": 1.87, "by_vibrations_at_a_fixed_lattice": {"slope_at_300_K_meV_per_K": -0.52, "zero_point_shift_meV": -375, "shift_at_300_K_meV": -455}, "by_thermal_expansion": {"slope_at_300_K_meV_per_K": -0.21, "zero_point_shift_meV": -67, "shift_at_300_K_meV": -101}, "valence_edge_at_a_fixed_lattice": {"at": "a point near k = (0.33, −0.13, 0.19)", "slope_at_300_K_meV_per_K": 0.33, "zero_point_shift_meV": 262, "shift_at_300_K_meV": 314}, "conduction_edge_at_a_fixed_lattice": {"at": "Γ", "slope_at_300_K_meV_per_K": -0.19, "zero_point_shift_meV": -113, "shift_at_300_K_meV": -141}, "frohlich_coupling": {"hole": 4.0, "electron": 0.99}, "frohlich_binding_meV": {"hole": 290, "electron": 73}, "frohlich_mass_m_e": {"hole": 3.5, "electron": 0.22}, "mean_electronic_permittivity": 4.3, "mean_static_permittivity": 12.9, "mean_polar_phonon_meV": 73, "mean_phonon_meV": 44, "rms_displacement_along_one_axis_pm": {"O": {"0 K": 5.2, "300 K": 7.0}, "Ga": {"0 K": 3.5, "300 K": 6.1}, "In": {"0 K": 3.2, "300 K": 6.2}}, "volume_change_in_a_learned_potential_percent": {"0 K": 0.83, "300 K": 1.25}, "axes_change_at_300_K_in_a_learned_potential_percent": {"a": 0.3, "c": 0.66}}, "measured": ["Measured on GaInO3 (β-Ga2O3 type, C2/m): band gap 3.3 eV (approximate)."], "structure": {"cell": {"a": 5.226, "c": 14.113}, "sites": [["In", "6c", 0, 0, 0.1382], ["Ga", "6c", 0, 0, 0.3504], ["O", "18f", 0.0223, 0.3797, 0.9216]], "relaxed_in": "r²SCAN", "starting_structure": "a calculated one from the Alexandria database"}, "ground_state": {"method": "r²SCAN", "program": "our DFT code", "energy_above_hull_meV_per_atom": 44, "band_gap_eV": 2.43, "magnetic_order": "none"}, "notes_on_the_results": {"notes": ["A second learned potential, PET-MAD, gives its own expansion, likewise of a structure that it relaxed, which moves the gap by −62 meV at 0 K and −89 meV at 300 K, with a slope of −0.172 meV/K.", "Halving that mesh moves the shifts at 0 and 300 K by 19 and 15 meV, and the slope by 0.04 meV/K.", "In VASP's runs for the vibrations, the gap between the wave vectors of the ground state's edges is 2.44 eV before any shift.", "The remaining notes are on the crystal's structure and ground state.", "The crystal lies 44 meV per atom above another structure of this formula, a measured one (COD 4031807) in space group P6_3/mmc."]}, "run_times": {"this_property": ["Our DFT code, r²SCAN single point, 8 runs (10 atoms): from 6 s (5×5×5 k-mesh) to 19 s (7×7×7 k-mesh) on 4 vCPUs (AMD EPYC), summing to 98 s.", "Our DFT code, r²SCAN DFPT permittivity and Born charges with their ground state (10 atoms, 5×5×5 k-mesh, further k-points of its own for the field's response): 16 s on 16 vCPUs (AMD EPYC).", "The learned potential PET-OMAD, relaxation, and quasi-harmonic phonons in supercells (10-atom unit cell): 67 s on 4 vCPUs (AMD EPYC).", "Our DFT code, r²SCAN single point with band energies, 11 runs (10 atoms, 98 k-points): from 4 s (bands at 22 k-points) to 11 s (bands at 52 k-points) on 4 vCPUs (AMD EPYC), summing to 83 s.", "The learned potential PET-MAD, relaxation, and quasi-harmonic phonons in supercells (10-atom unit cell): 56 s on 4 vCPUs (Intel Xeon)."]}}